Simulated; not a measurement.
{"formula": "Zr3RhPt2Al3", "space_group": "P-62m", "property": "electron–phonon coupling and superconductivity", "method": {"name": "An attempt at harmonic phonons and their coupling to the electrons by linear response in r²SCAN, without spin–orbit coupling", "program": "dft", "known_error": "In our tests, several metals that have been made had an imaginary phonon in PBEsol, and of the 48 that didn't, three had one in r²SCAN."}, "values": {"electron_phonon_coupling_lambda": null, "superconducting_temperature_K": null}, "structure": {"cell": {"a": 7.042, "c": 3.685}, "sites": [["Zr", "3f", 0.4061, 0, 0], ["Rh", "1a", 0, 0, 0], ["Pt", "2d", "1/3", "2/3", 0.5], ["Al", "3g", 0.7501, 0, 0.5]], "relaxed_in": "r²SCAN", "starting_structure": "a calculated one from the Open Quantum Materials Database"}, "ground_state": {"method": "r²SCAN", "program": "dft", "energy_above_hull_meV_per_atom": 0, "magnetic_order": "none"}, "notes_on_the_results": {"notes": ["No value is given. In r²SCAN it has an imaginary harmonic phonon, of 7.7i meV at q = (0.5, 0, 0.5) in the reciprocal axes of the cell that is given. The crystal may distort, or be held by its atoms' own motion, or the functional may be wrong. In that phonon, Al has 54% of the atoms' mean square displacement and Rh 42%. That displacement is 55% in the plane of a and b and 45% along c. Of the mean square motion between Al and its nearest neighbours (Pt and Rh), 10% is along the bonds and the rest across them. Spin–orbit coupling is left out, which may matter with Pt."]}, "run_times": {"this_property": ["r²SCAN single point, 2 runs (9 atoms): 9 s (96 k-points) and 19 s (686 k-points) on 4 vCPUs (Intel Xeon).", "r²SCAN relaxation (9 atoms, 270 k-points, 5 steps): 56 s on 4 vCPUs (Intel Xeon).", "r²SCAN DFPT electron–phonon coupling with its ground state, Boltzmann resistivity and Eliashberg equations, stopped early after an imaginary phonon (9 atoms, 128 k-points, 16-point q-mesh): 3.4 min on 60 vCPUs (Intel Xeon).", "Together these used 3.5 vCPU-hours."]}}